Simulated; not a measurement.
{"formula": "CNS2F5", "space_group": "P-1", "property": "refractive index and optical absorption", "method": {"name": "r²SCAN+rVV10 by independent particles, moved to HSE06's gap, without excitons, local fields, phonons or spin–orbit coupling", "program": "dft", "known_error": "In our tests on three crystals of molecules or rare-gas atoms the refractive index was 6 to 9% too high, partly because their relaxed cells are denser than the measured ones."}, "notes": ["The onsets rest on HSE06's gap, which is too narrow in such crystals, and leave out excitons, which lower a real edge and so take back much of that error, or reverse it. In our two tests, that gap lay 0.3 and 0.4 eV above the measured edge of absorption.", "Coordinates of k are in the reciprocal axes of the conventional cell.", "The remaining notes are on the crystal's structure and ground state.", "In a crystal of molecules, the gap in r²SCAN+rVV10 was typically 35 to 45% narrower than by G₀W₀ in our tests."], "values": {"refractive_index_at_long_wavelengths": 1.66, "electronic_permittivity": 2.81, "refractive_index_at_589_nm": 1.69, "refractive_index_at_589_nm_by_polarisation": {"at 32° from a": 1.48, "at 28° from c": 1.51, "at 36° from b": 2.09}, "birefringence_at_long_wavelengths": 0.531, "birefringence_at_589_nm": 0.606, "abbe_number": 25, "onset_of_direct_absorption_at_1_per_μm_eV": 4.52, "onset_above_band_gap_eV": 0.07, "onset_of_direct_absorption_at_10_per_μm_eV": 4.77, "direct_absorption_at_589_nm_per_μm": 0, "efficiency_of_an_ideal_solar_cell_0.5_μm_thick_by_direct_absorption_percent": 0.0}, "structure": {"cell": {"a": 4.703, "b": 7.211, "c": 7.713, "alpha": 97.23, "beta": 90.16, "gamma": 89.9}, "sites": [["C", "2i", 0.1287, 0.4889, 0.2179], ["N", "2i", 0.2442, 0.6072, 0.1427], ["S", "2i", 0.0235, 0.6726, 0.7064], ["S", "2i", 0.3906, 0.811, 0.228], ["F", "2i", 0.1283, 0.8641, 0.3559], ["F", "2i", 0.2414, 0.9133, 0.0826], ["F", "2i", 0.3415, 0.2315, 0.8941], ["F", "2i", 0.4528, 0.2819, 0.6204], ["F", "2i", 0.4671, -0.0045, 0.6968]], "relaxed_in": "r²SCAN+rVV10", "starting_structure": "a measured one from the Crystallography Open Database"}, "ground_state": {"method": "r²SCAN+rVV10", "program": "dft", "energy_above_hull_meV_per_atom": 324, "magnetic_order": "none"}, "notes_on_the_results": {"notes": ["Every transition is moved up by 0.92 eV, which makes the least direct gap 4.52 eV, as in HSE06. The band gap in HSE06 is 4.45 eV, and without phonons nothing is absorbed between the two.", "The transition across r²SCAN+rVV10's least direct gap, at a point near k = (0.12, 0.3, 0.17), is weak: its Kane energy 2|p|²/m is 0.17 eV, as a mean over polarisations. The first transition at that point whose mean Kane energy is 1 eV or more lies 0.49 eV higher.", "Some polarisation reaches 1 per μm at 4.52 eV, and at 4.67 eV all of them do, a spread of 0.15 eV. The first polarisation lies at 47° from c and the last at 48° from b, 83° apart.", "Up to 12 eV, the mean ε₂, smoothed by 0.1 eV, has 7 peaks, of which the lowest in energy and the most prominent are 2.9 at 5.0 eV, 3.2 at 5.6 eV, 7.8 at 6.3 eV and 1.6 at 10.6 eV.", "The mean indices, the absorption, its onsets and the efficiency are from n and k averaged over the three principal polarisations, whose permittivities are the eigenvalues of the complex tensor. The electronic permittivity is the mean of those eigenvalues in the static limit, and so needn't be the mean index squared.", "At photon energies where a polarisation has a negative ε₁ and an ε₂ under 0.05, it reflects light and hardly absorbs it, so its k counts as zero in the absorption, the onsets and the efficiency.", "The remaining notes are on the crystal's structure and ground state.", "Its volume ends 8% smaller than in the measured structure from which it began. The calculation leaves out thermal and zero-point expansion."]}, "run_times": {"this_property": ["HSE06 single point with band energies (18 atoms, 24 k-points, bands at 7 k-points): 12 s on 16 vCPUs (AMD EPYC).", "r²SCAN+rVV10 single point with independent-particle optics (18 atoms, 60 k-points, 30-point k-mesh for the optics, 112 bands, k·p interpolation between the k-points): 21 s on 16 vCPUs (Intel Xeon).", "r²SCAN+rVV10 single point with independent-particle optics (18 atoms, 60 k-points, 1 k-point for the optics, 32 empty bands): 29 s on 16 vCPUs (Intel Xeon).", "Together these used 17 vCPU-minutes."]}}